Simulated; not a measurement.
{"formula": "C10H14O4Pd", "space_group": "P2_1/c", "property": "band gap", "method": {"name": "HSE06, without phonons or spin–orbit coupling, but for the values that name the coupling", "program": "dft", "known_error": ""}, "notes": ["If this gap lies between the filled and the empty d levels of Pd, excitations within that shell can absorb light far below it.", "Coordinates of k are in the reciprocal axes of the conventional cell."], "values": {"band_gap_eV": 3.84, "gap_type": "direct", "valence_top_at": "zone-boundary point k = (0, 0.5, 0)", "conduction_bottom_at": "zone-boundary point k = (0, 0.5, 0)", "least_direct_gap_eV": 3.84, "band_gap_with_spin_orbit_eV": 3.83}, "structure": {"cell": {"a": 9.61, "b": 5.382, "c": 12.665, "beta": 129.17}, "sites": [["Pd", "2a", 0, 0, 0], ["H", "4e", 0.0552, 0.1592, 0.7152], ["H", "4e", 0.2903, 0.5043, 0.8759], ["H", "4e", 0.2629, 0.7411, 0.9581], ["H", "4e", 0.3749, 0.1934, 0.7574], ["H", "4e", 0.4101, 0.013, 0.5544], ["H", "4e", 0.3821, 0.0764, 0.8908], ["H", "4e", 0.4902, 0.5883, 0.3378], ["C", "4e", 0.0427, 0.5111, 0.1642], ["C", "4e", 0.1315, 0.101, 0.4328], ["C", "4e", 0.2014, 0.6125, 0.2], ["C", "4e", 0.2837, 0.542, 0.9576], ["C", "4e", 0.3738, 0.0226, 0.8038], ["O", "4e", 0.177, 0.2023, 0.0044], ["O", "4e", 0.2148, 0.6917, 0.6501]], "relaxed_in": "r²SCAN+rVV10", "starting_structure": "a measured one from the Crystallography Open Database"}, "ground_state": {"method": "r²SCAN+rVV10", "program": "dft", "energy_above_hull_meV_per_atom": 179, "band_gap_eV": 2.53, "magnetic_order": "none"}, "notes_on_the_results": {"notes": ["The gap with spin–orbit coupling is HSE06's, less the 0.01 eV that the coupling takes from the gap in r²SCAN on this structure.", "The remaining notes are on the crystal's structure and ground state.", "Its volume ends 5% smaller and its cell's c ends 7% shorter than in the measured structure from which it began. The calculation leaves out thermal and zero-point expansion."]}, "run_times": {"this_property": ["HSE06 single point with band energies (58 atoms, 30 k-points, bands at 10 k-points): 47 s on 32 vCPUs (Intel Xeon).", "r²SCAN single point, 2 runs (58 atoms): 8 s (24 k-points) and 13 s (80 k-points) on 16 vCPUs (AMD EPYC).", "r²SCAN single point with band energies, 4 runs (58 atoms, 24 k-points): from 7 s (bands at 6 k-points) to 13 s (bands at 41 k-points) on 16 vCPUs (AMD EPYC), summing to 41 s.", "r²SCAN+SOC single point with band energies (58 atoms, 24 k-points, with a search for the band edges over many further k-points): 23 s on 16 vCPUs (AMD EPYC).", "Together these used 48 vCPU-minutes.", "Of these, the runs added for a study of the band edges with spin–orbit coupling (methods run: r²SCAN, r²SCAN+SOC) used 23 vCPU-minutes.", "A calculation may also rest on runs that weren't added for it."]}}